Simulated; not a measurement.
{"material": "amorphous Hf₆₃Ti₁₉Al₁₈ oxide", "nominal_atomic_percent": {"Al": 6.19, "Hf": 21.65, "O": 65.64, "Ti": 6.53}, "how_its_cells_were_made": "The learned potential PET-MAD-S 1.6 cooled 6 melts of about 99 atoms (starting temperature 3900 to 4400 K) at 85 to 97 K/ps, with its pressure corrected to DFT's, to 45% of their starting temperature, and then to 300 K in a few ps. VASP, in r²SCAN+rVV10 without spin, then relaxed each glass's atoms and volume at 0 K. Springs kept the hot anions from pairing. So fast a quench leaves more disorder than a real glass has, and the composition may really crystallise or unmix.", "cell": "Number 5 of 6. One cell's values scatter about the glass's.", "atoms_in_the_cell": {"Al": 6, "Hf": 21, "O": 65, "Ti": 7}, "structure": {"method": "A learned potential's quench, last relaxed in r²SCAN+rVV10 by our DFT code.", "cubic_cell_side_angstrom": 10.602, "positions_angstrom": {"Al": [[8.03, 9.12, 5.82], [1.67, 1.42, 5.4], [9.17, 5.02, 7.8], [6.86, 6.99, 2.75], [2.91, 7.0, 6.86], [5.74, 8.42, 8.29]], "Hf": [[4.71, 9.26, 2.71], [6.61, 4.07, 5.09], [1.28, 4.67, 4.94], [2.41, 8.84, 0.51], [10.51, 1.7, 2.36], [9.17, 4.61, 2.77], [4.21, 2.31, 3.24], [0.33, 9.34, 6.67], [2.74, 1.52, 10.46], [3.86, 5.6, 3.62], [0.28, 2.54, 7.76], [8.4, 2.46, 10.22], [5.62, 4.03, 0.94], [8.47, 1.44, 5.12], [8.43, 9.84, 1.98], [7.77, 6.48, 10.44], [10.12, 10.08, 10.0], [1.81, 4.45, 1.52], [1.02, 6.35, 8.97], [3.53, 3.97, 8.53], [5.06, 0.38, 5.3]], "O": [[9.4, 10.24, 5.65], [1.38, 2.37, 1.11], [1.47, 7.79, 7.5], [5.01, 3.76, 7.24], [1.89, 5.67, 3.16], [3.79, 2.89, 1.27], [9.78, 9.37, 8.27], [4.59, 9.08, 4.81], [4.45, 7.81, 7.14], [1.2, 0.55, 6.88], [5.26, 0.51, 3.1], [9.34, 6.21, 9.12], [4.31, 8.19, 1.05], [8.47, 6.47, 1.83], [3.25, 1.12, 4.68], [7.36, 7.86, 4.59], [0.01, 10.42, 1.53], [0.02, 5.54, 1.43], [6.46, 2.18, 0.79], [5.42, 4.11, 3.04], [10.07, 5.62, 4.42], [6.09, 7.14, 9.48], [8.74, 0.82, 3.15], [8.02, 5.28, 6.47], [7.02, 1.67, 8.96], [6.79, 8.37, 6.89], [4.96, 0.75, 7.19], [9.21, 3.03, 1.43], [6.74, 8.79, 2.21], [2.99, 3.72, 3.95], [1.73, 3.06, 6.12], [7.02, 10.55, 5.33], [0.62, 7.93, 10.34], [3.69, 5.52, 1.5], [0.81, 0.8, 3.93], [9.17, 3.47, 8.58], [4.52, 2.08, 9.4], [5.85, 9.83, 9.3], [6.13, 6.15, 1.23], [7.3, 2.59, 6.44], [4.69, 4.82, 9.91], [9.76, 8.54, 2.96], [5.13, 7.23, 3.43], [2.09, 2.58, 8.83], [8.2, 3.26, 4.07], [8.34, 0.36, 0.3], [3.02, 7.32, 9.8], [2.73, 6.15, 5.34], [0.37, 3.55, 3.29], [1.74, 4.89, 10.16], [1.33, 8.87, 4.88], [0.27, 4.96, 7.3], [2.73, 9.82, 2.46], [2.73, 5.61, 7.89], [4.14, 0.17, 0.5], [7.51, 5.58, 3.8], [8.9, 8.41, 0.39], [7.47, 4.45, 10.49], [1.68, 10.41, 10.06], [9.96, 2.26, 6.05], [10.13, 1.42, 9.4], [5.5, 2.38, 4.82], [1.37, 7.94, 2.04], [9.39, 7.8, 6.14], [5.35, 5.76, 5.38]], "Ti": [[5.69, 0.77, 10.21], [8.67, 6.48, 5.21], [1.01, 9.45, 3.28], [5.57, 7.58, 5.49], [4.49, 6.63, 0.06], [10.28, 7.41, 1.45], [5.92, 2.2, 7.61]]}}, "density": {"method": "The volume that VASP's r²SCAN+rVV10 gave after the learned potential's quench.", "known_error": "It was 4% from the measured density (root mean square) in 45 oxide glasses and dense films.", "g_per_cm3": 7.36}, "thermal_conductivity": {"method": "Calculated by the harmonic theory of Allen and Feldman, in r²SCAN+rVV10 without spin, by our plane-wave PAW DFT code. That relaxed the cell's atoms again at its volume, to 0.003 eV/Å, and found its force constants by perturbation theory, at 500 eV and Γ. They were interpolated to 4×4×4 wavevectors, with the long-ranged forces of the Born charges. A mode's diffusivity sums its couplings to the others by the heat flux, and we gave that sum's delta function a Gaussian's standard deviation of 1.2 meV, which is four spacings of the lower half of the modes. The modes have Bose–Einstein statistics, and the structure is frozen at every temperature. Anharmonicity, the long free paths of sound waves, any electrons' heat and a film's interfaces are left out.", "known_error": "It usually reads low, and it failed its check on films. For about 55 bulk oxide glasses at room temperature, it gave a median 0.8 of the measured value, and 0.65 to 1.1 for eight in ten. About a quarter of those were measured as diffusivities, which we multiplied by our own heat capacities. For 19 oxide and nitride films the median was 0.8 too, but that range was 0.5 to 1.6, and it predicted the changes between one laboratory's films no better than assuming none. In–Zn and In–Ga–Zn oxides read 0.45 to 0.75, and no oxide of Hf or Zr could be checked. Other temperatures are nearly unchecked, and the cold values can be much lower still, as Si₃N₄'s was at 100 K.", "at_300_k_w_per_m_k": 0.837, "along_x_y_and_z_at_300_k_w_per_m_k": [0.855, 0.871, 0.784], "by_temperature_w_per_m_k": {"100 K": 0.378, "150 K": 0.539, "200 K": 0.668, "250 K": 0.765, "300 K": 0.837, "400 K": 0.929, "500 K": 0.982, "600 K": 1.01}}, "dielectric_response": {"method": "Perturbation theory in r²SCAN+rVV10 by our DFT code, on a shifted 2×2×2 mesh, with the ions' part from the harmonic modes at Γ. One soft mode can dominate that part in a cell.", "known_error": "These weren't themselves checked against measurements. In 356 oxide cells both constants were a median 2% above those of a method in VASP, whose static constant erred by about 25% against measured oxides. That one was 1.6 to 1.8 times too high for five of nine films with much La or Zr, and only 0.4 to 0.6 of the four highest measured constants, those of Nb₂O₅, SrTa₂O₆, LaLuO₃ and a bismuth borate.", "electronic_dielectric_constant": 4.27, "static_dielectric_constant": 17.4, "mean_born_charges_e": {"Al": 3.06, "Hf": 4.98, "O": -2.38, "Ti": 4.49}}, "run_times": ["r²SCAN+rVV10 relaxation, perturbation theory with a field and Allen–Feldman sums in our DFT code (99 atoms): 691 s on 16 vCPUs (AMD EPYC)."]}